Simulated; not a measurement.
{"material": "amorphous SiO₂/largely crystalline HfO₂ with an oxide layer of 50% Ag and 50% Ba", "family": "dipole layers between amorphous silica and largely crystalline hafnia", "design": {"dopant": "Ag", "codopant": "Ba", "share": 50}, "added_cations_1e14_per_cm2": {"Ag": 3.63, "Ba": 3.63}, "method": "Learned potentials made this structure. NEP89 quenched the two films, and PET-MAD relaxed them, and then, with every mass set to 25 u, melted the middle of the stack at 5000 K, held it at 3200 K for 4.5 ps, cooled it to 1400 K in 9 ps and then to 100 K, and relaxed it. r²SCAN at 500 eV (PAW, Γ point, dipole correction) then relaxed it for up to 12 steps, towards 0.12 eV/Å. Atoms tagged 0 stayed where the potentials put them, and those tagged 2 moved as one body. The undoped stacks' and crystalline oxides' values were calculated beforehand in the DFT code, with the same PAW files. A threshold shift is the vacuum step of a blank, which is the same stack with a layer of HfO₂, less this stack's.", "check_against_measurements": "This method missed its check: for six elements, differences between mean shifts were 0.32 V off, where 0.25 was allowed and predicting no change gives 0.44. That supports a large change's direction, and not its size. The other quantities are unchecked. No measured shift was compared for Ag. No measured shift was compared for Ba.", "limits": "There is no silicon channel, gate metal or fixed charge, and the layer was put at the interface by hand. The potentials have no explicit long-range electrostatics. PET-MAD's energies favour large dipoles more than r²SCAN's do, so it probably exaggerates differences between layers. The slab's free faces can set its gap. The melt's height is fixed by an assumed volume for each oxide, which the added thickness mostly repeats.", "note": "This is one small glass. Its step scatters from glass to glass by 0.6 to 1.2 V, depending on the layer, so only the mean of many is a prediction. A state's shares are as the DFT code divides it among the atoms, and another division would give other shares.", "zero_of_the_shifts": "The blank only adds HfO₂ to HfO₂, which should shift nothing, yet its vacuum step lies 0.26 ± 0.05 V from that of the stack with no layer, for an unknown cause. So the zero of these shifts is unsure by about that much, and those from the blank were mostly more negative than the measured ones.", "threshold_shift_of_all_cells_V": {"mean": -1.157, "standard_error": 0.089, "cells": 121, "mean_from_the_stack_with_no_layer": -0.899}, "r2SCAN": {"vacuum_step_hafnia_less_silica_eV": -1.825, "slab_gap_eV": 2.111, "highest_filled_state_shares": {"O": 0.44, "Si": 0.03, "Hf": 0.0, "Ba": 0.02, "Ag": 0.52}, "lowest_empty_state_shares": {"O": 0.41, "Si": 0.03, "Hf": 0.06, "Ba": 0.02, "Ag": 0.48}, "threshold_shift_V": 0.859, "largest_force_left_eV_per_angstrom": 0.078, "dopants": {"Ag": {"effective_coordination_number": 3.03, "oxygen_bond_angstrom": 2.225, "share_of_its_oxygens_on_Si": 0.86, "share_of_its_oxygens_on_Hf": 0.21}, "Ba": {"effective_coordination_number": 4.7, "oxygen_bond_angstrom": 2.665, "share_of_its_oxygens_on_Si": 0.75, "share_of_its_oxygens_on_Hf": 0.35}}, "Si_O_Si_bridges": 41, "oxygens_on_one_Si": 14, "O_O_bonds": 0}, "HSE06_on_that_structure": {"vacuum_step_hafnia_less_silica_eV": -1.971, "slab_gap_eV": 3.221}, "structure_from_the_learned_potentials": {"cell_angstrom": [10.5, 10.5, 29.0], "elements": "O Si Si Si O O O Si O O O O O O O Si O O Si Si O O Si O O Si O O Si O Si O Si O Si O O O Si O O O O O Si Si O O O Si O O O O Si O O Si O O O O O Si O Si O Si Si Si O O O O Hf O O O Hf Hf O Hf O Hf Hf O O Hf O O O O Hf O O O O Hf Hf O O O Hf O O Hf O O O O Hf O Hf Hf O O Hf Hf Hf O O O O O O O O O Hf O O Hf Hf Hf Hf O O O O Hf O O O O O Ba O O Ba Ag Ag Ba O O Ba Ag O Ag", "tags": "00010101100101010011101101110001011110000001000010010101011110101100010112121211111222221212111212222222112122211212121121221211112122121122211111111111111111", "positions_angstrom": [[7.743, 0.365, 5.59], [9.655, 6.299, 8.208], [7.18, 1.645, 6.465], [7.335, 8.035, 13.973], [1.966, 5.513, 5.792], [3.457, 5.335, 11.657], [10.245, 7.582, 7.423], [1.833, 8.624, 10.091], [9.509, 2.472, 12.286], [6.762, 8.245, 5.395], [7.498, 1.3, 8.043], [7.49, 0.729, 12.441], [8.402, 5.485, 7.558], [3.561, 9.454, 13.769], [0.429, 5.288, 8.13], [6.776, 10.0, 11.722], [3.124, 0.401, 6.816], [3.268, 7.054, 7.554], [10.067, 9.178, 13.936], [2.112, 5.478, 10.71], [4.666, 7.606, 12.087], [9.973, 4.476, 5.838], [4.856, 6.173, 11.36], [8.604, 1.584, 14.695], [5.882, 6.712, 7.383], [8.859, 5.921, 15.294], [7.226, 8.549, 12.385], [7.221, 9.996, 10.144], [1.796, 0.036, 7.686], [5.55, 1.588, 6.265], [4.544, 6.226, 8.141], [0.443, 9.22, 10.533], [3.195, 3.532, 8.232], [9.233, 6.416, 9.737], [0.79, 6.378, 13.363], [10.21, 5.58, 14.375], [8.766, 7.0, 16.486], [1.057, 1.199, 8.58], [6.973, 10.341, 8.592], [4.412, 6.795, 5.256], [4.245, 4.676, 7.758], [9.366, 8.758, 5.404], [4.045, 2.17, 8.341], [2.022, 6.97, 10.072], [7.913, 9.271, 5.984], [8.308, 4.665, 6.161], [7.144, 5.593, 5.357], [2.264, 9.379, 8.732], [0.871, 5.468, 11.88], [2.872, 6.86, 5.976], [5.365, 10.351, 8.234], [4.863, 6.369, 9.732], [7.734, 9.245, 7.633], [2.877, 9.268, 11.182], [6.051, 6.814, 5.771], [2.439, 4.181, 9.688], [7.751, 3.126, 6.135], [4.016, 9.099, 12.299], [9.997, 0.01, 13.009], [2.449, 8.048, 16.354], [8.577, 8.92, 14.512], [1.903, 3.441, 7.22], [7.848, 6.444, 14.055], [0.908, 4.65, 6.698], [0.061, 7.839, 13.126], [1.601, 9.417, 16.343], [0.64, 10.018, 6.715], [0.274, 8.526, 6.224], [4.538, 0.976, 7.383], [8.868, 1.285, 13.168], [1.712, 7.989, 5.586], [5.196, 10.171, 11.866], [3.898, 7.533, 19.831], [2.391, 5.844, 21.923], [7.434, 3.913, 17.602], [10.364, 2.348, 21.716], [8.865, 9.51, 17.973], [2.392, 9.344, 21.926], [5.095, 2.194, 19.644], [3.84, 4.053, 16.936], [6.333, 9.412, 18.004], [5.269, 6.022, 19.564], [1.113, 7.697, 20.036], [3.858, 9.343, 23.323], [6.522, 0.6, 22.221], [7.637, 2.351, 21.924], [5.109, 5.849, 21.739], [6.522, 7.598, 22.222], [0.927, 2.12, 18.097], [5.152, 0.597, 23.696], [8.997, 4.354, 19.055], [7.968, 4.1, 23.74], [10.225, 9.361, 19.561], [5.902, 4.082, 19.956], [9.094, 0.682, 19.876], [7.634, 9.35, 21.926], [3.543, 9.429, 18.222], [3.857, 2.342, 23.323], [9.114, 2.348, 23.304], [10.406, 7.598, 23.671], [7.966, 0.601, 23.739], [10.363, 5.847, 21.716], [3.856, 5.843, 23.321], [5.109, 9.348, 21.74], [9.111, 7.477, 19.466], [2.377, 0.725, 18.496], [2.709, 7.592, 23.74], [3.628, 2.547, 18.248], [2.71, 4.093, 23.739], [5.153, 7.594, 23.696], [1.278, 0.593, 22.204], [5.697, 4.039, 16.303], [10.394, 5.793, 19.551], [1.277, 4.093, 22.201], [8.757, 2.234, 17.797], [2.709, 0.593, 23.744], [7.704, 0.593, 18.454], [9.114, 5.847, 23.304], [10.13, 2.526, 19.484], [0.892, 4.077, 20.132], [10.408, 4.095, 23.672], [6.306, 2.124, 18.013], [10.405, 0.598, 23.672], [5.153, 4.097, 23.698], [2.354, 0.363, 16.378], [5.11, 2.35, 21.74], [6.374, 0.568, 20.076], [3.831, 5.764, 18.05], [4.946, 9.335, 19.613], [6.761, 5.885, 18.127], [2.392, 2.342, 21.926], [2.443, 7.466, 18.347], [1.277, 7.594, 22.202], [9.113, 9.348, 23.304], [7.727, 7.762, 18.064], [7.636, 5.848, 21.924], [2.686, 3.555, 15.517], [8.455, 4.485, 15.948], [7.967, 7.598, 23.738], [6.522, 4.099, 22.222], [10.362, 9.348, 21.716], [3.846, 0.644, 19.95], [1.115, 0.429, 20.07], [1.06, 6.043, 18.026], [1.015, 9.371, 17.928], [8.562, 4.792, 11.516], [0.471, 9.485, 15.221], [6.052, 5.331, 12.007], [4.903, 10.438, 15.586], [5.873, 4.891, 14.244], [3.204, 4.406, 13.678], [1.038, 1.216, 10.92], [6.411, 7.682, 19.996], [2.213, 6.468, 13.967], [0.132, 2.655, 15.686], [4.084, 7.166, 14.798], [6.057, 8.24, 14.885], [9.028, 8.33, 10.71]]}, "structure_after_r2SCAN": {"cell_angstrom": [10.5, 10.5, 29.0], "elements": "O Si Si Si O O O Si O O O O O O O Si O O Si Si O O Si O O Si O O Si O Si O Si O Si O O O Si O O O O O Si Si O O O Si O O O O Si O O Si O O O O O Si O Si O Si Si Si O O O O Hf O O O Hf Hf O Hf O Hf Hf O O Hf O O O O Hf O O O O Hf Hf O O O Hf O O Hf O O O O Hf O Hf Hf O O Hf Hf Hf O O O O O O O O O Hf O O Hf Hf Hf Hf O O O O Hf O O O O O Ba O O Ba Ag Ag Ba O O Ba Ag O Ag", "tags": "00010101100101010011101101110001011110000001000010010101011110101100010112121211111222221212111212222222112122211212121121221211112122121122211111111111111111", "positions_angstrom": [[7.743, 0.365, 5.59], [9.655, 6.299, 8.208], [7.18, 1.645, 6.465], [7.593, 7.966, 13.903], [1.966, 5.513, 5.792], [3.611, 5.29, 11.542], [10.245, 7.582, 7.423], [1.886, 8.618, 10.096], [9.606, 2.437, 12.439], [6.762, 8.245, 5.395], [7.498, 1.3, 8.043], [7.568, 0.684, 12.511], [8.402, 5.485, 7.558], [3.756, 9.454, 13.75], [0.429, 5.288, 8.13], [6.878, 9.986, 11.704], [3.124, 0.401, 6.816], [3.268, 7.054, 7.554], [10.301, 9.142, 13.869], [2.232, 5.47, 10.65], [4.749, 7.62, 12.012], [9.973, 4.476, 5.838], [4.975, 6.192, 11.303], [8.74, 1.374, 14.799], [5.882, 6.712, 7.383], [9.215, 5.868, 15.105], [7.337, 8.534, 12.359], [7.307, 10.039, 10.133], [1.796, 0.036, 7.686], [5.55, 1.588, 6.265], [4.544, 6.226, 8.141], [0.483, 9.176, 10.539], [3.195, 3.532, 8.232], [9.251, 6.401, 9.737], [1.053, 6.34, 13.248], [10.543, 5.464, 14.228], [9.32, 6.962, 16.265], [1.057, 1.199, 8.58], [6.973, 10.341, 8.592], [4.412, 6.795, 5.256], [4.245, 4.676, 7.758], [9.366, 8.758, 5.404], [4.045, 2.17, 8.341], [2.138, 6.976, 10.058], [7.913, 9.271, 5.984], [8.308, 4.665, 6.161], [7.144, 5.593, 5.357], [2.264, 9.379, 8.732], [1.019, 5.426, 11.797], [2.872, 6.86, 5.976], [5.365, 10.351, 8.234], [4.936, 6.411, 9.693], [7.734, 9.245, 7.633], [2.917, 9.288, 11.193], [6.051, 6.814, 5.771], [2.467, 4.164, 9.654], [7.751, 3.126, 6.135], [4.109, 9.106, 12.255], [10.114, -0.033, 12.946], [2.891, 8.097, 16.066], [8.813, 8.876, 14.457], [1.903, 3.441, 7.22], [8.18, 6.407, 13.897], [0.908, 4.65, 6.698], [0.293, 7.795, 13.086], [2.089, 9.486, 16.017], [0.64, 10.018, 6.715], [0.274, 8.526, 6.224], [4.538, 0.976, 7.383], [8.968, 1.192, 13.243], [1.712, 7.989, 5.586], [5.296, 10.163, 11.799], [4.509, 7.659, 19.509], [3.048, 5.917, 21.58], [7.849, 3.955, 17.44], [11.021, 2.422, 21.374], [9.469, 9.56, 17.657], [3.049, 9.417, 21.583], [5.664, 2.23, 19.31], [4.164, 4.142, 16.717], [6.935, 9.474, 17.677], [5.846, 6.111, 19.236], [1.733, 7.76, 19.71], [4.514, 9.416, 22.981], [7.179, 0.673, 21.879], [8.294, 2.424, 21.581], [5.766, 5.922, 21.396], [7.179, 7.671, 21.879], [1.456, 2.178, 17.765], [5.809, 0.67, 23.353], [9.568, 4.46, 18.788], [8.625, 4.173, 23.397], [10.815, 9.435, 19.243], [6.551, 4.127, 19.523], [9.7, 0.739, 19.541], [8.291, 9.423, 21.584], [4.172, 9.525, 17.827], [4.514, 2.416, 22.981], [9.771, 2.421, 22.961], [11.063, 7.672, 23.328], [8.623, 0.674, 23.396], [11.02, 5.92, 21.374], [4.513, 5.916, 22.978], [5.766, 9.422, 21.398], [9.721, 7.552, 19.167], [2.937, 0.793, 18.158], [3.366, 7.666, 23.397], [4.131, 2.624, 18.005], [3.366, 4.166, 23.396], [5.81, 7.668, 23.354], [1.934, 0.666, 21.862], [6.03, 4.076, 16.179], [10.99, 5.859, 19.219], [1.934, 4.166, 21.859], [9.278, 2.367, 17.579], [3.366, 0.666, 23.402], [8.31, 0.649, 18.097], [9.771, 5.92, 22.961], [10.706, 2.613, 19.176], [1.517, 4.15, 19.791], [11.065, 4.168, 23.33], [6.811, 2.092, 17.659], [11.062, 0.671, 23.329], [5.81, 4.17, 23.355], [2.832, 0.431, 16.046], [5.767, 2.423, 21.398], [6.996, 0.641, 19.746], [4.355, 5.847, 17.822], [5.553, 9.418, 19.258], [7.286, 5.991, 17.805], [3.049, 2.415, 21.583], [3.015, 7.547, 18.041], [1.934, 7.667, 21.859], [9.77, 9.421, 22.961], [8.306, 7.832, 17.787], [8.293, 5.922, 21.582], [3.009, 3.533, 15.325], [8.759, 4.45, 15.726], [8.624, 7.671, 23.396], [7.179, 4.172, 21.88], [11.019, 9.421, 21.374], [4.438, 0.681, 19.62], [1.732, 0.504, 19.751], [1.665, 6.092, 17.695], [1.606, 9.466, 17.65], [8.678, 4.716, 11.477], [0.802, 9.535, 15.06], [6.201, 5.387, 11.933], [5.419, 10.474, 15.369], [6.11, 4.87, 14.122], [3.457, 4.282, 13.464], [1.089, 1.161, 10.918], [7.026, 7.757, 19.674], [2.5, 6.433, 13.785], [0.458, 2.64, 15.398], [4.388, 7.069, 14.618], [6.344, 8.091, 14.865], [9.103, 8.253, 10.82]]}, "run_times": ["melt and quench of 2 cells with the learned potential PET-MAD, 64 runs (158 atoms): 1,926 to 5,491 s each on 4 vCPUs (AMD EPYC, Intel Xeon).", "r²SCAN relaxation, 122 runs (158 atoms): 113 to 1,238 s each on 16 vCPUs (AMD EPYC, Intel Xeon).", "HSE06 single point, 3 runs (158 atoms): 436 to 869 s each on 16 vCPUs (AMD EPYC, Intel Xeon)."]}